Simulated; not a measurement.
{"formula": "Sr4Nb3O10", "space_group": "I4/mmm", "property": "Bader charges", "method": {"name": "r²SCAN, with Bader's analysis of the density", "program": "our DFT code", "known_error": "In our tests on over 100 crystals, our DFT code's and VASP's mean charges of an element differed by 0.01 e in the median, and by about 0.3 e at most, in perchlorates, where our DFT code's match a calculation with all the electrons."}, "notes": ["Sites are numbered by element in the order of the structure's list, and are given only where an element's atoms differ by 0.05 e or more.", "A Bader charge is not an oxidation state: in a salt it's usually smaller, and in an alloy it also counts how the atoms share the space.", "Our own script averages the atoms' charges, and gives any maximum of the density on a bond between two like atoms of a non-metal or metalloid to those atoms.", "Electrons between the atoms, as in an electride, count as an atom's unless the density has a maximum there."], "structure": {"cell": {"a": 4.039, "c": 28.663}, "sites": [["Sr", "4e", 0, 0, 0.2967], ["Sr", "4e", 0, 0, 0.4312], ["Nb", "2a", 0, 0, 0], ["Nb", "4e", 0, 0, 0.1409], ["O", "4c", 0, 0.5, 0], ["O", "4e", 0, 0, 0.0709], ["O", "4e", 0, 0, 0.2121], ["O", "8g", 0, 0.5, 0.1404]], "relaxed_in": "r²SCAN", "starting_structure": "a calculated one from the Alexandria database"}, "values": {"mean_charges_e": {"Sr": 1.61, "Nb": 2.47, "O": -1.39}, "charges_of_unlike_sites_e": {"Nb1": 2.42, "Nb2": 2.5, "O1": -1.38, "O2": -1.37, "O3": -1.43, "O4": -1.38}, "mean_basin_volumes_Å3": {"Sr": 16.8, "Nb": 9.7, "O": 13.8}}, "ground_state": {"method": "r²SCAN", "program": "our DFT code", "energy_above_hull_meV_per_atom": 11, "magnetic_order": "none"}, "run_times": {"this_property": ["Our DFT code, r²SCAN single point with Bader charges (17 atoms, 400 k-points): 27 s on 4 vCPUs (AMD EPYC)."]}}